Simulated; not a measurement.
{"formula": "LaY2Ir9", "space_group": "R-3m", "property": "optical response and colour of a metal", "method": {"name": "r²SCAN", "program": "dft", "known_error": "In our tests on 21 metals, its reflectance near 633 nm missed the measured one by 4 percentage points in the median, but by 19 to 28 in copper, TiN and AuAl₂, and in an earlier test by 38 in VN."}, "notes": ["The spectrum is that of independent particles, without local fields or spin–orbit coupling. The free electrons' damping isn't calculated, but taken as 0.1 eV. The transitions between bands are smeared by 0.1 eV, and their lifetimes, which would smooth peaks and dips, are left out.", "A reflectance is a flat surface's at normal incidence, and the colour is that of its mirror reflection in daylight. They and ε are means over polarisations. The film is free-standing and has that mean ε, and the sunlight is AM1.5G. The sphere is far smaller than the wavelength, and a value for a range is a mean over photon energy.", "r²SCAN misplaces the f levels of La, so the transitions from or to them are unreliable.", "The lowest plasmon is taken as the first energy at which ε₁ rises through zero with an ε₂ under 2, or under 5 if that zero is sharp. The strongest peak of energy loss can lie far higher. Over 8 eV ε₁ often grazes zero, so the plasmon can be many eV wide, and another zero could have counted. Its energy hasn't been tested against measurement."], "structure": {"cell": {"a": 5.326, "c": 26.137}, "sites": [["La", "3a", 0, 0, 0], ["Y", "6c", 0, 0, 0.1396], ["Ir", "3b", 0, 0, 0.5], ["Ir", "6c", 0, 0, 0.3324], ["Ir", "18h", 0.1658, 0.8342, 0.4157]], "relaxed_in": "r²SCAN", "starting_structure": "a calculated one from the Alexandria database"}, "values": {"unscreened_plasma_energy_of_free_electrons_eV": 3.1, "least_unscreened_plasma_energy_over_polarisations_eV": 2.99, "polarisation_of_plasmon_and_onset": "none, as they are those of the mean ε", "lowest_plasmon_eV": 14.23, "interband_onset_eV": null, "reflectance_percent": {"450 nm": 59, "550 nm": 65, "633 nm": 67, "650 nm": 68}, "permittivity_at_633_nm": {"ε1": -10, "ε2": 33}, "interband_ε2": {"0.5 eV": 115, "0.75 eV": 62, "1 eV": 54, "1.25 eV": 50, "1.5 eV": 47, "2 eV": 31, "3 eV": 18, "5 eV": 8.0}, "plasmonic_quality_−ε1/ε2_at_633_nm": 0.31, "colour_CIELAB": {"L*": 84, "a*": 0, "b*": 5, "C*": 5}, "sunlight_absorbed_by_an_opaque_piece_percent": 34, "daylight_through_a_10_nm_film_percent": 15, "width_of_hyperbolic_range_eV": 0.0, "absorption_of_a_small_sphere_in_water_um2_per_um3": {"400 to 700 nm": 11, "700 to 1350 nm": 3.0}, "mean_interband_ε2_from_800_to_2500_nm": 60}, "ground_state": {"method": "r²SCAN", "program": "dft", "energy_above_hull_meV_per_atom": 0, "magnetic_order": "none"}, "notes_on_the_results": {"notes": ["The free electrons' plasma energy is 3.10 eV (3.0 across c and 3.3 along c). The mean ε₁ first rises through zero at 0.83 eV, but with an ε₂ of 59 that is too damped to count as a plasmon. The lowest zero that is sharp, or has little loss, is the plasmon at 14.23 eV.", "The mean ε₂ of the transitions between bands is already over 1 at 0.3 eV, the lowest energy that is looked at, so no onset is given. A clear window, in which it stays under 1 just above the plasmon, is looked for only where the plasmon lies under 5 eV.", "At 633 nm, depending on the polarisation, it reflects 65% across c and 72% along c, a contrast of 8 points by the unrounded values.", "The absorption of a small sphere of it in water has no strong, clear peak between 0.5 and 5 eV, but rises to 67 μm² per μm³ by 5 eV. The sphere's plasmon needs ε₁ near −3.5 and a small ε₂.", "From 1.00 eV to 1.21 eV, ε₁ is negative for one polarisation and positive for another, and that is the widest of several such stretches. But to count as hyperbolic it has to be larger in size than ε₂ in both, and no such range is 0.05 eV wide. Within that stretch it comes nearest at 1.16 eV, where ε is −0.85 + 47i across c and 14 + 61i along c."]}, "run_times": {"this_property": ["r²SCAN single point with independent-particle optics (12 atoms, 256 k-points, 225 bands, k·p interpolation between the k-points): 2.2 min on 4 vCPUs (AMD EPYC)."]}}